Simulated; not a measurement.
{"formula": "NiPt2Ge3", "space_group": "C2/m", "property": "electric field gradients and quadrupole couplings", "method": {"name": "r²SCAN", "program": "our DFT code", "known_error": "These runs use's own PAW data, which differ from the ground state's."}, "notes": ["The gradients are for atoms at rest. Vzz is the tensor's principal value of largest size. A coupling is the size of eQVzz/h, for the isotope's tabulated quadrupole moment Q (Stone, IAEA, INDC(NDS)-0833, 2021). A site's number counts its element's sites in the structure's order.", "Spin–orbit coupling is left out, which can move the gradients at and beside Pt. In our tests it moved some heavy elements' by next to nothing, and Bi's in Bi₂Se₃ by over half."], "caution": "Some of these results are doubtful; see the notes after them.", "values": {"sites": {"Ni1": {"Vzz_1e21_V_per_m2": -1.52, "asymmetry": 0.27, "isotope": "61Ni", "quadrupole_coupling_size_MHz": 5.95, "highest_NQR_line_MHz": 3.01}, "Ni2": {"Vzz_1e21_V_per_m2": -2.22, "asymmetry": 0.12, "isotope": "61Ni", "quadrupole_coupling_size_MHz": 8.68, "highest_NQR_line_MHz": 4.35}, "Pt1": {"Vzz_1e21_V_per_m2": -15.9, "asymmetry": 0.34, "Vzz_axis": "along its bonds to Ni and Pt"}, "Pt2": {"Vzz_1e21_V_per_m2": -17.7, "asymmetry": 0.15, "Vzz_axis": "along its bonds to Ni and Pt"}, "Ge1": {"Vzz_1e21_V_per_m2": -4.71, "asymmetry": 0.65, "isotope": "73Ge", "quadrupole_coupling_size_MHz": 22.3, "highest_NQR_line_MHz": 3.59}, "Ge2": {"Vzz_1e21_V_per_m2": -4.74, "asymmetry": 0.92, "isotope": "73Ge", "quadrupole_coupling_size_MHz": 22.5, "highest_NQR_line_MHz": 3.48}, "Ge3": {"Vzz_1e21_V_per_m2": 4.76, "asymmetry": 0.83, "isotope": "73Ge", "quadrupole_coupling_size_MHz": 22.6, "highest_NQR_line_MHz": 3.54}}}, "structure": {"cell": {"a": 12.216, "b": 3.802, "c": 8.339, "beta": 96.92}, "sites": [["Ni", "2a", 0, 0, 0], ["Ni", "2d", 0, 0.5, 0.5], ["Pt", "4i", 0.1605, 0, 0.8341], ["Pt", "4i", 0.333, 0, 0.656], ["Ge", "4i", 0.1243, 0, 0.5296], ["Ge", "4i", 0.1913, 0, 0.1414], ["Ge", "4i", 0.4791, 0, 0.1823]], "relaxed_in": "r²SCAN", "starting_structure": "a calculated one from the Alexandria database"}, "ground_state": {"method": "r²SCAN", "program": "our DFT code", "energy_above_hull_meV_per_atom": 29, "magnetic_order": "none"}, "notes_on_the_results": {"notes": ["By Löwdin's projections in our DFT code, Pt1's d orbitals hold 8.93 electrons, and dxy + dx²−y² − (dxz + dyz)/2 − dz² is +0.09, with z along the axis of Vzz; Pt2's d orbitals hold 8.93 electrons, and dxy + dx²−y² − (dxz + dyz)/2 − dz² is +0.09, with z along the axis of Vzz. These counts move charge from anions to cations, so they compare only between sites with like neighbours, and to about 0.03 electron. A positive imbalance makes Vzz more positive, but uneven p orbitals, which aren't counted, often outweigh it.", "The gradient at Pt1 and Pt2 is what is left of large parts that cancel.", "The gradient at Ni1 and Ni2 is less sure than the known error says. In our repeats of gradients over 0.3 × 10²¹ V/m² that passed our other checks, our DFT code's and VASP's sizes differed by over a quarter at 17 of 48 sites of Ni, against 4% of the sites of most other elements.", "At Ni1, Ni2, Ge1, Ge2 and Ge3, a coarser mesh of k-points may change the gradient by up to a quarter, or by 0.04 × 10²¹ V/m² where it is small.", "We haven't compared a gradient at Pt1 and Pt2 with measurement, so the known error doesn't cover it.", "Where the asymmetry is near 1, Vzz's sign and axis say little."]}, "run_times": {"this_property": ["Our DFT code, r²SCAN single point with electric field gradients (12 atoms, 960 k-points): 47 s on 16 vCPUs (Intel Xeon).", "Our DFT code, r²SCAN single point with electric field gradients on a coarser k-mesh as a check (12 atoms, 480 k-points): 2.0 min on 4 vCPUs (Intel Xeon).", "Our DFT code, r²SCAN single point (12 atoms, 480 k-points): 25 s on 16 vCPUs (AMD EPYC).", "Together these used 27 vCPU-minutes."]}}